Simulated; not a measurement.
{"formula": "Ta3Co", "space_group": "Pm-3n", "property": "relaxed structure and formation energy", "method": {"name": "r²SCAN", "program": "dft", "known_error": "On magnetic metals in our tests, it missed measured formation enthalpies by 0.08 eV per atom and volumes by 2% on average. Its competing phases and elements may have used any of our builds. Put on one zero, their energies agreed within 0.13 meV per atom in nine of ten, but about one magnetic run in fifty ended in another state."}, "notes": ["A learned potential took the relaxation's first steps, and DFT finished it. No distortion of lower symmetry was looked for, except any that an order of spins or orbitals brings, so the crystal may be unstable against one.", "The values with spin–orbit coupling rest on a further run, with no atom moved and the spins started along c. All the others leave it out.", "The hull is built from a list of measured and predicted phases of these elements, in the same method. Most of those were relaxed by a learned potential and then loosely by DFT, which in a few left the potential's cell as it was.", "In our tests the cohesive energies of 22 transition metals missed by 0.4 eV per atom on average, and a compound carries its elements' errors in proportion.", "The states at the Fermi level are averaged over about 0.1 eV.", "The formation energy is relative to bcc Ta and ferromagnetic fcc Co (lower in r²SCAN than its usual form).", "r²SCAN puts the magnetic metals Cr, Fe and Co too low in energy beside many of their compounds, so one that has been made can seem unstable, most of all where that element is among its competing phases. In our tests, the formation energies of CoSb, Co₂P, Zr₂Co, HfCo₂, FeGe, FeSi and Cr₃Si lay about 0.1 to 0.2 eV per atom above measured ones, but those of Pt's alloys with Cr or Fe (CrPt₃, FePt, FePt₃ and Fe₃Pt) lay about as far below.", "r²SCAN can give a metal moments that are too large, or that the real one lacks, and can choose the wrong order."], "caution": "Some of these results are doubtful; see the notes after them.", "structure": {"cell": {"a": 5.057}, "sites": [["Ta", "6c", 0.25, 0, 0.5], ["Co", "2a", 0, 0, 0]], "relaxed_in": "r²SCAN", "before_relaxation": {"source": "a calculated one from the Alexandria database", "space_group": "Pm-3n", "cell": {"a": 5.084}, "sites": [["Ta", "6c", 0.25, 0, 0.5], ["Co", "2a", 0, 0, 0]]}}, "values": {"formation_energy_eV_per_atom": -0.042, "energy_above_hull_meV_per_atom": 95, "cohesive_energy_eV_per_atom": 7.19, "band_gap_eV": 0.0, "states_at_fermi_level_per_eV_per_atom": 0.5, "unenhanced_sommerfeld_coefficient_mJ_per_K2_per_mol_of_atoms": 1.17, "density_g_per_cm3": 15.45, "volume_Å3_per_atom": 16.16, "magnetic_order": "antiferromagnetic", "kind_of_order_is_decided_in_this_method": true, "net_moment_μB_per_formula_unit": 0.0, "formation_energy_with_spin_orbit_eV_per_atom": -0.041, "band_gap_with_spin_orbit_eV": 0.0, "states_at_fermi_level_with_spin_orbit_per_eV_per_atom": 0.5, "dimensions_of_bonding": 3, "is_polar": false, "nearest_neighbours_Å": {"Ta–Ta": 2.53, "Ta–Co": 2.83}, "neighbours": {"Ta": "10 Ta (2 at 2.53 and 8 at 3.10 Å) and 4 Co at 2.83 Å", "Co": "12 Ta at 2.83 Å [icosahedron]"}, "lowest_mixture_of_other_formulas": [{"formula": "Ta2Co", "space_group": "I4/mcm", "share_of_atoms": 0.75, "formation_energy_eV_per_atom": -0.18, "structure_is_from": "the Materials Project"}, {"formula": "Ta", "space_group": "P-42_1m", "share_of_atoms": 0.25, "formation_energy_eV_per_atom": -0.01, "lies_below_the_elements_reference": true, "structure_is_from": "the Materials Project"}], "energy_above_that_mixture_meV_per_atom": 95}, "notes_on_the_results": {"notes": ["Learned potentials relaxed some other structures of this formula and put them higher, and DFT didn't calculate them, so one may still be lower. The nearest is in space group Fm-3m, and is estimated to lie about 50 meV per atom higher.", "The relaxed crystal is itself among the listed phases, one built by analogy with a form of V₃Co.", "In its magnetic order, a distortion strains the crystal by up to 0.3%, which is averaged out in the structure that is given."]}, "run_times": {"relaxation_and_ground_state": ["The learned potential PET-OMat, first guess at the structure, which DFT may not use (8 atoms): 10 s on 4 vCPUs (AMD EPYC).", "r²SCAN single point, 8 runs: from 5 s (8 atoms, 5×5×5 k-mesh, spin-polarised) to 53 s (16 atoms, 6×6×6 k-mesh, spin-polarised, light settings) on 4 vCPUs, summing to 2.5 min.", "r²SCAN single point, 5 runs (16 atoms, spin-polarised): from 13 s (216 k-points, light settings) to 30 s (432 k-points) on 16 vCPUs (AMD EPYC), summing to 87 s.", "r²SCAN relaxation (8 atoms, 500 k-points, spin-polarised, 4 steps): 11 s on 4 vCPUs (Intel Xeon 6975P-C).", "r²SCAN relaxation (16 atoms, 144 k-points, spin-polarised, 4 steps): 19 s on 16 vCPUs (AMD EPYC).", "r²SCAN single point with band energies (16 atoms, 432 k-points, bands at 174 k-points, spin-polarised): 61 s on 16 vCPUs (Intel Xeon).", "r²SCAN single point with density of states (16 atoms, 64 k-points, 512-point k-mesh for the density of states, spin-polarised): 24 s on 16 vCPUs (Intel Xeon).", "r²SCAN+SOC single point with density of states (16 atoms, 64 k-points, 512-point k-mesh for the density of states): 75 s on 16 vCPUs (AMD EPYC).", "Together these used 82 vCPU-minutes."]}}